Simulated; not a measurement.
{"formula": "Tl2Ag2US4", "space_group": "C2/m", "property": "relaxed structure and formation energy", "method": {"name": "r²SCAN", "program": "dft", "known_error": "On compounds of Pa to Cm in our tests, with or without rVV10, it missed over 50 measured formation enthalpies by 0.07 to 0.08 eV per atom and 147 volumes by 2.2% on average. Its competing phases and elements may have used any of our builds. Put on one zero, their energies agreed within 0.13 meV per atom in nine of ten, but about one magnetic run in fifty ended in another state."}, "notes": ["The values with spin–orbit coupling rest on a further run, with no atom moved and the spins started along c. All the others leave it out. With Pa to Cm we haven't tested the coupling's effect on the formation energy against measurement, and it can differ much between functionals and between programs.", "The hull is built from a list of measured and predicted phases of these elements, in the same method. Most of those were relaxed by a learned potential and then loosely by DFT, which in a few left the potential's cell as it was.", "In our tests the cohesive energies of 22 transition metals missed by 0.4 eV per atom on average, and a compound carries its elements' errors in proportion.", "In our tests the cohesive energies of Th to Cm missed by up to 1 eV per atom.", "Without spin–orbit coupling, which lowers free atoms of Tl, Pb, Bi and Po, the cohesive energy is too high.", "A label such as S1 counts that element's sites, in the structure's order.", "The formation energy is relative to hcp Tl, fcc Ag, α-U and orthorhombic S₈.", "Our list of phases has no other structure of this formula, so none was compared.", "A partly filled 5f shell has several states in r²SCAN, and a calculation can end in one that is up to 0.1 eV per atom above the lowest, with another gap and another ranking of the magnetic orders.", "The moments on uranium are the spins alone, without the orbital moment, which opposes the spin and is usually as large or larger. The real moments on uranium, and their order, may be quite different, or they may vanish.", "Uranium has no stable isotope, so this crystal is radioactive.", "With spin–orbit coupling a gap in r²SCAN is usually too narrow, so it needn't be nearer the real one than the gap without.", "r²SCAN can choose the wrong magnetic order, or give one to a crystal that really has none."], "caution": "Some of these results are doubtful; see the notes after them.", "structure": {"cell": {"a": 14.103, "b": 4.184, "c": 9.482, "beta": 127.77}, "sites": [["Tl", "4i", 0.3795, 0, 0.2767], ["Ag", "4i", 0.3015, 0, 0.6313], ["U", "2a", 0, 0, 0], ["S", "4i", 0.0753, 0, 0.3402], ["S", "4i", 0.349, 0, 0.9366]], "relaxed_in": "r²SCAN", "before_relaxation": {"source": "a calculated one, made by putting other elements into a structure from the Materials Project or the Crystallography Open Database and relaxing it with the learned potential PET-OMat", "space_group": "C2/m", "cell": {"a": 14.341, "b": 4.177, "c": 9.345, "beta": 127.36}, "sites": [["Tl", "4i", 0.3717, 0, 0.2796], ["Ag", "4i", 0.3105, 0, 0.6319], ["U", "2a", 0, 0, 0], ["S", "4i", 0.0753, 0, 0.3455], ["S", "4i", 0.3541, 0, 0.9394]]}}, "values": {"formation_energy_eV_per_atom": -0.862, "energy_above_hull_meV_per_atom": 0, "cohesive_energy_eV_per_atom": 3.88, "band_gap_eV": 0.67, "gap_is_direct": false, "least_direct_gap_eV": 0.74, "density_g_per_cm3": 7.44, "volume_Å3_per_atom": 24.57, "magnetic_order": "ferromagnetic", "kind_of_order_is_decided_in_this_method": false, "net_moment_μB_per_formula_unit": 2.0, "formation_energy_with_spin_orbit_eV_per_atom": -0.825, "band_gap_with_spin_orbit_eV": 0.51, "dimensions_of_bonding": 3, "is_polar": false, "nearest_neighbours_Å": {"Ag–S": 2.54, "U–S": 2.71, "Tl–S": 2.98}, "neighbours": {"Tl": "5 S (1 at 2.98, 2 at 3.21 and 2 at 3.30 Å), 1 Tl at 3.44 Å and 2 Ag at 3.79 Å [2 more S at 3.89 Å]", "Ag": "4 S (1 at 2.54, 2 at 2.63 and 1 at 2.65 Å), 2 Ag at 2.87 Å, 2 U at 3.53 Å and 2 Tl at 3.79 Å [AgS₄ tetrahedron, angles 101 to 120°]", "U": "6 S (2 at 2.71 and 4 at 2.78 Å) [US₆ octahedron, angles 82 to 98°]", "S1": "3 Ag (2 at 2.63 and 1 at 2.65 Å), 1 U at 2.71 Å and 2 Tl at 3.21 Å", "S2": "1 Ag at 2.54 Å, 2 U at 2.78 Å and 3 Tl (1 at 2.98 and 2 at 3.30 Å)"}, "lowest_mixture_of_other_formulas": [{"formula": "TlAgUS3", "space_group": "Cmcm", "share_of_atoms": 0.5, "formation_energy_eV_per_atom": -1.106, "structure_is_from": "OQMD"}, {"formula": "TlAg5S3", "space_group": "P6_3/mcm", "share_of_atoms": 0.25, "formation_energy_eV_per_atom": -0.2, "structure_is_from": "our own calculations"}, {"formula": "Tl4US4", "space_group": "C2/m", "share_of_atoms": 0.25, "formation_energy_eV_per_atom": -0.967, "structure_is_from": "Alexandria"}], "energy_above_that_mixture_meV_per_atom": -18}, "notes_on_the_results": {"notes": ["DFT reaches this structure both by itself and after a learned potential has taken the relaxation's first steps. No distortion of lower symmetry was looked for, except any that an order of spins or orbitals brings, so the crystal may be unstable against one.", "Through its 5 S, Tl shares edges with 4 Tl, 1 Ag and 3 U, and corners with 7 Ag and 2 U. Through its 4 S, Ag shares edges with 1 Tl, 2 Ag and 2 U, and corners with 7 Tl, 2 Ag (Ag–S–Ag 106°) and 1 U. Through its 6 S, U shares edges with 6 Tl, 4 Ag and 2 U, and corners with 4 Tl and 2 Ag.", "The magnetic order is undecided, since the lowest states are too close to rank with confidence.", "The magnetic order is in doubt, since the runs that ranked the orders may have filled the orbitals differently.", "The band gap is indirect, from Γ to a point near k = (1.05, 0, −0.16). Both edges of the gap belong to the majority spin. The least direct gap within one spin lies at a point near k = (0.89, 0, −0.76). r²SCAN puts the filled 5f levels of uranium too high and the empty ones too low, so the real gap may be much wider than r²SCAN's. Here k is in the reciprocal axes of the conventional cell.", "Spin–orbit coupling changes the gap by at most a third, and on average narrows the direct gaps by under a third of the least one, so the bands are taken not to be inverted by it."]}, "run_times": {"relaxation_and_ground_state": ["r²SCAN single point, 8 runs: from 10 s (9 atoms, 60 k-points, light settings) to 36 s (18 atoms, 30 k-points, spin-polarised, light settings) on 4 vCPUs (Intel Xeon), summing to 2.4 min.", "r²SCAN single point, 5 runs (spin-polarised): from 11 s to 25 s (both of those: 9 atoms, 192 k-points) on 16 vCPUs, summing to 91 s.", "r²SCAN relaxation, 6 runs (spin-polarised): from 39 s (9 atoms, 200 k-points, 2 steps) to 6.3 min (9 atoms, 200 k-points, 16 steps) on 16 vCPUs, summing to 17 min.", "r²SCAN relaxation (18 atoms, 96 k-points, spin-polarised, 6 steps): 6.6 min on 32 vCPUs (Intel Xeon).", "r²SCAN single point (18 atoms, 96 k-points, spin-polarised): 3.4 min on 16 vCPUs (Intel Xeon).", "r²SCAN single point with band energies, 2 runs (9 atoms, 200 k-points, spin-polarised): 29 s (bands at 16 k-points) and 61 s (bands at 169 k-points) on 16 vCPUs (Intel Xeon).", "r²SCAN single point with band energies (9 atoms, 60 k-points, bands at 17 k-points, spin-polarised): 43 s on 4 vCPUs (Intel Xeon).", "r²SCAN+SOC single point with band energies, 2 runs (9 atoms, 60 k-points): 22 s (bands at 17 k-points) and 30 s (with a search for the band edges over many further k-points) on 16 vCPUs.", "Together these used 10 vCPU-hours."]}}